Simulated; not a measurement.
{"series": "β-Hydride elimination from NMe2 in MCl3(NMe2), in the gas", "what_changes": "the central atom, M", "about": "These values are gathered from the members' own records, and the series may have further members that aren't given here. A pair of members is compared in the methods that have both. The methods disagree on it if two put it in opposite orders, each by more than any stated margin, and it's otherwise too close to tell if one is within that margin. Signs are counted likewise. A percentage is null where the mean size is within the margin. Agreement between methods doesn't show that they're right.", "quantities": [{"quantity": "the reaction's enthalpy at 298 K, in kJ/mol", "methods_and_checks": ["Single points, in Gaussian bases, on PBE0-D3(BJ) structures, with shared vibrational and spin–orbit terms. CCSD(T) is in a triple-zeta basis, with MP2's correction to quadruple zeta. A member may never have been made. The check that follows covers only the members that are marked as within it. On 16 measured enthalpies of reductive elimination (of H2, CH4, SiH4 or a halogen, mostly from groups 13 and 14), ωB97M-V is off by a mean of 11 kJ/mol (3.7%), and passes the marks that were set beforehand."], "members": [{"member": "TiCl3(NMe2)", "ωB97M-V": 225.7, "PBE0-D3(BJ)": 247.2, "r²SCAN-D4": 248.0, "ωB97M(2)": 244.4, "CCSD(T)": 240.8}, {"member": "ZrCl3(NMe2)", "ωB97M-V": 229.8, "PBE0-D3(BJ)": 245.1, "r²SCAN-D4": 241.5, "ωB97M(2)": 238.1, "CCSD(T)": 233.4}, {"member": "HfCl3(NMe2)", "ωB97M-V": 225.2, "PBE0-D3(BJ)": 239.1, "r²SCAN-D4": 236.7, "ωB97M(2)": 234.5, "CCSD(T)": 231.8}, {"member": "SiCl3(NMe2)", "ωB97M-V": 169.4, "PBE0-D3(BJ)": 176.6, "r²SCAN-D4": 168.9, "ωB97M(2)": 169.1, "CCSD(T)": 164.2}, {"member": "GeCl3(NMe2)", "ωB97M-V": 117.6, "PBE0-D3(BJ)": 126.5, "r²SCAN-D4": 120.2, "ωB97M(2)": 121.6, "CCSD(T)": 118.1}, {"member": "SnCl3(NMe2)", "ωB97M-V": 96.8, "PBE0-D3(BJ)": 106.9, "r²SCAN-D4": 102.4, "ωB97M(2)": 101.8, "CCSD(T)": 99.1}], "agreement": {"margin": 4.0, "all methods": {"on_each_member's_sign": {"agree": 6, "disagree": 0}, "on_each_pair's_order": {"agree": 12, "disagree": 1, "too_close_to_tell": 2}}, "PBE0-D3(BJ) against ωB97M-V": {"on_each_member's_sign": {"agree": 6, "disagree": 0}, "on_each_pair's_order": {"agree": 13, "disagree": 0, "too_close_to_tell": 2}, "mean_difference": 12.8, "mean_absolute_difference_as_percent_of_the_mean_size": 7.2, "mean_absolute_difference_in_changes_between_members_as_percent_of_their_mean_size": 9.0}, "r²SCAN-D4 against ωB97M-V": {"on_each_member's_sign": {"agree": 6, "disagree": 0}, "on_each_pair's_order": {"agree": 13, "disagree": 1, "too_close_to_tell": 1}, "mean_difference": 8.87, "mean_absolute_difference_as_percent_of_the_mean_size": 5.1, "mean_absolute_difference_in_changes_between_members_as_percent_of_their_mean_size": 14.1}, "ωB97M(2) against ωB97M-V": {"on_each_member's_sign": {"agree": 6, "disagree": 0}, "on_each_pair's_order": {"agree": 12, "disagree": 1, "too_close_to_tell": 2}, "mean_difference": 7.5, "mean_absolute_difference_as_percent_of_the_mean_size": 4.3, "mean_absolute_difference_in_changes_between_members_as_percent_of_their_mean_size": 10.9}, "CCSD(T) against ωB97M-V": {"on_each_member's_sign": {"agree": 6, "disagree": 0}, "on_each_pair's_order": {"agree": 12, "disagree": 1, "too_close_to_tell": 2}, "mean_difference": 3.82, "mean_absolute_difference_as_percent_of_the_mean_size": 3.1, "mean_absolute_difference_in_changes_between_members_as_percent_of_their_mean_size": 11.6}}}, {"quantity": "the saddle point's enthalpy over the separate reactants at 298 K, in kJ/mol", "methods_and_checks": ["Single points, in Gaussian bases, on PBE0-D3(BJ) structures, with shared vibrational and spin–orbit terms. CCSD(T) is in a triple-zeta basis, with MP2's correction to quadruple zeta. A member may never have been made. The check that follows covers only the members that are marked as within it. A check on 9 measured activation energies (of β-hydride elimination from alkyls of B, Al and Ga, and of the decay of SiH4, Si2H6 and GeH4) missed its marks, as only 5 gave a saddle in PBE0. With ωB97M-V added for such saddles, 9 of the same cases give one, and ωB97M-V is off by a mean of 10 kJ/mol (6.3%), and most on Si2H6, whose saddle lies under its products. Its changes between like molecules are 83% off, and too few are clear for a verdict."], "members": [{"member": "TiCl3(NMe2)", "note": "In enthalpy the saddle lies below the separate products, so parting those takes more than this barrier.", "ωB97M-V": 208.0, "PBE0-D3(BJ)": 219.1, "r²SCAN-D4": 216.6, "ωB97M(2)": 219.4, "CCSD(T)": 215.3}, {"member": "ZrCl3(NMe2)", "note": "In enthalpy the saddle lies below the separate products, so parting those takes more than this barrier.", "ωB97M-V": 182.8, "PBE0-D3(BJ)": 191.6, "r²SCAN-D4": 184.5, "ωB97M(2)": 188.5, "CCSD(T)": 185.2}, {"member": "HfCl3(NMe2)", "note": "In enthalpy the saddle lies below the separate products, so parting those takes more than this barrier.", "ωB97M-V": 184.8, "PBE0-D3(BJ)": 192.2, "r²SCAN-D4": 186.4, "ωB97M(2)": 189.1, "CCSD(T)": 189.7}, {"member": "SiCl3(NMe2)", "ωB97M-V": 318.7, "PBE0-D3(BJ)": 308.9, "r²SCAN-D4": 300.8, "ωB97M(2)": 323.7, "CCSD(T)": 322.8}, {"member": "GeCl3(NMe2)", "ωB97M-V": 308.1, "PBE0-D3(BJ)": 298.0, "r²SCAN-D4": 287.1, "ωB97M(2)": 313.8, "CCSD(T)": 313.3}, {"member": "SnCl3(NMe2)", "ωB97M-V": 246.2, "PBE0-D3(BJ)": 239.1, "r²SCAN-D4": 226.2, "ωB97M(2)": 250.6, "CCSD(T)": 249.9}], "agreement": {"margin": 4.0, "all methods": {"on_each_member's_sign": {"agree": 6, "disagree": 0}, "on_each_pair's_order": {"agree": 14, "disagree": 0, "too_close_to_tell": 1}}, "PBE0-D3(BJ) against ωB97M-V": {"on_each_member's_sign": {"agree": 6, "disagree": 0}, "on_each_pair's_order": {"agree": 14, "disagree": 0, "too_close_to_tell": 1}, "mean_difference": 0.05, "mean_absolute_difference_as_percent_of_the_mean_size": 3.7, "mean_absolute_difference_in_changes_between_members_as_percent_of_their_mean_size": 16.2}, "r²SCAN-D4 against ωB97M-V": {"on_each_member's_sign": {"agree": 6, "disagree": 0}, "on_each_pair's_order": {"agree": 14, "disagree": 0, "too_close_to_tell": 1}, "mean_difference": -7.83, "mean_absolute_difference_as_percent_of_the_mean_size": 4.9, "mean_absolute_difference_in_changes_between_members_as_percent_of_their_mean_size": 21.4}, "ωB97M(2) against ωB97M-V": {"on_each_member's_sign": {"agree": 6, "disagree": 0}, "on_each_pair's_order": {"agree": 14, "disagree": 0, "too_close_to_tell": 1}, "mean_difference": 6.08, "mean_absolute_difference_as_percent_of_the_mean_size": 2.5, "mean_absolute_difference_in_changes_between_members_as_percent_of_their_mean_size": 3.7}, "CCSD(T) against ωB97M-V": {"on_each_member's_sign": {"agree": 6, "disagree": 0}, "on_each_pair's_order": {"agree": 14, "disagree": 0, "too_close_to_tell": 1}, "mean_difference": 4.6, "mean_absolute_difference_as_percent_of_the_mean_size": 1.9, "mean_absolute_difference_in_changes_between_members_as_percent_of_their_mean_size": 2.7}}}]}